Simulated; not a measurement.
{"formula": "Cr3B4", "space_group": "Immm", "property": "relaxed structure and ground state", "method": {"name": "r²SCAN", "program": "dft", "in_general": "The crystal is relaxed with density functional theory in a plane-wave PAW code, using r²SCAN, a meta-GGA functional, with spin. DFT starts from a learned potential's guess (PET-MAD or PET-OMat) where that lies near the starting structure, and from the starting structure too where the guess goes far. A few collinear magnetic orders are tried wherever a moment survives, and the relaxation keeps the starting symmetry unless such an order lowers it. All this is at 0 K, for perfectly ordered crystals, without zero-point energy, spin–orbit coupling, a Hubbard U or long-range dispersion forces.", "caveats": ["In our tests r²SCAN made most magnetic metals' net moments too large, a few by over half. A weak moment can be several times too large, and even a large one may not be real.", "r²SCAN puts the magnetic metals Cr, Fe and Co too low in energy beside many of their compounds, so one that has been made can seem unstable, most of all where that element is among its competing phases. In our tests, the formation energies of CoSb, Co₂P, Zr₂Co, HfCo₂, FeGe, FeSi and Cr₃Si lay about 0.1 to 0.2 eV per atom above measured ones, but those of Pt's alloys with Cr or Fe (CrPt₃, FePt, FePt₃ and Fe₃Pt) lay about as far below."]}, "notes": ["r²SCAN puts the magnetic metals Cr, Fe and Co too low in energy beside many of their compounds, so one that has been made can seem unstable, most of all where that element is among its competing phases. In our tests, the formation energies of CoSb, Co₂P, Zr₂Co, HfCo₂, FeGe, FeSi and Cr₃Si lay about 0.1 to 0.2 eV per atom above measured ones, but those of Pt's alloys with Cr or Fe (CrPt₃, FePt, FePt₃ and Fe₃Pt) lay about as far below.", "In our tests r²SCAN made most magnetic metals' net moments too large, a few by over half. A weak moment can be several times too large, and even a large one may not be real."], "values": {"volume_Å3_per_atom": 8.2, "density_g_per_cm3": 5.77, "formation_energy_eV_per_atom": -0.382, "cohesive_energy_eV_per_atom": 5.41, "band_gap_eV": 0.0, "magnetic_order": "antiferromagnetic", "net_spin_moment_μB_per_formula_unit": 0.0, "largest_atomic_spin_moment_μB": 1.48}, "structure": {"cell": {"a": 2.913, "b": 3.066, "c": 12.849}, "sites": [["Cr", "2a", 0, 0, 0], ["Cr", "4j", 0.5, 0, 0.1853], ["B", "4i", 0, 0, 0.4337], ["B", "4j", 0.5, 0, 0.3592]], "relaxed_in": "r²SCAN", "starting_structure": "a measured one from the Crystallography Open Database", "before_relaxation": {"space_group": "Immm", "cell": {"a": 2.952, "b": 2.986, "c": 13.02}, "sites": [["Cr", "2a", 0, 0, 0], ["Cr", "4j", 0.5, 0, 0.1861], ["B", "4i", 0, 0, 0.4351], ["B", "4j", 0.5, 0, 0.3607]]}}, "measured": ["Measured at an unlisted temperature: a = 2.952 Å, b = 2.986 Å and c = 13.020 Å (Acta Chemica Scandinavica, 1961; COD 1511725). The relaxed volume is the same. In the measured cell, the relaxed fractional coordinates put every atom within 0.02 Å of its measured place."], "notes_on_the_results": {"notes": ["Relaxed Cr₃B₄: space group Immm, 7 atoms in the primitive cell, 8.20 Å³ per atom, 5.77 g/cm³", "Neighbours: Cr1 has 12 B (8 at 2.28 and 4 at 2.37 Å) and 8 Cr (4 at 2.79, 2 at 2.91 and 2 at 3.07 Å). Cr2 has 7 B (2 at 2.16, 4 at 2.19 and 1 at 2.23 Å) and 10 Cr at 2.69 to 3.07 Å. B1 has 3 B (1 at 1.70 and 2 at 1.74 Å) and 6 Cr (2 at 2.16 and 4 at 2.28 Å). B2 has 2 B at 1.74 Å (113° apart) and 7 Cr (4 at 2.19, 1 at 2.23 and 2 at 2.37 Å).", "Formation energy: −0.382 eV per atom, from antiferromagnetic bcc Cr (space group Im-3m) and α-rhombohedral B (space group R-3m).", "Cohesive energy: 5.41 eV per atom, from free atoms. The elements' own are Cr 3.49, B 6.19.", "Magnetism: antiferromagnetic, with no net moment. Spins are opposed in half of the Cr2–Cr2 pairs at 2.69 Å and in half of the Cr1–Cr2 pairs at 2.79 Å. The moments within atomic spheres, whose radii are about 0.4 of each atom's shortest bond and so grow with it, are Cr1 ±1.48, Cr2 ±1.48, B2 ±0.04 μB.", "This is the lowest state found from 25 collinear starts. On one structure close to the final one, rougher runs with fewer k-points give the states these energies in meV per Cr, by the share of pairs that are opposed: this order (half of Cr2–Cr2 at 2.69 Å, half of Cr1–Cr2 at 2.79 Å and none of Cr1–Cr1 at 3.07 Å), −58; half of Cr2–Cr2 at 2.69 Å, half of Cr1–Cr2 at 2.79 Å and all of Cr1–Cr1 at 3.07 Å, −16.6; all of Cr2–Cr2 at 2.69 Å, all of Cr1–Cr2 at 2.79 Å and none of Cr1–Cr1 at 3.07 Å, −3.0; parallel (0.5 to 1.7 μB on Cr), 0. With each relaxed and with the full k-points, this state lies 28 meV per Cr below parallel spins. The list leaves out further states, from +3.6 up.", "This order strains the crystal by up to 0.5%, which is averaged out in the structure above.", "Band gap (r²SCAN): none, so it is a metal. The density of states at the Fermi level, averaged over about 0.1 eV, is 0.44 per eV per atom."]}, "run_times": {"this_calculation": ["r²SCAN single point, 16 runs: from 5 s (7 atoms, 576 k-points, light settings) to 28 s (7 atoms, 512 k-points, spin-polarised, light settings) on 4 vCPUs, summing to 2.6 min.", "r²SCAN single point, 9 runs (spin-polarised): from 4 s to 14 s (both of those: 14 atoms, 288 k-points, light settings) on 16 vCPUs, summing to 65 s.", "r²SCAN single point (14 atoms, 756 k-points, spin-polarised): 3 s on one H100 GPU.", "r²SCAN relaxation, 4 runs (spin-polarised): from 6 s (7 atoms, 675 k-points, 7 steps) to 12 s (14 atoms, 288 k-points, 9 steps) on 16 vCPUs (AMD EPYC), summing to 33 s.", "r²SCAN relaxation, 2 runs (14 atoms, 405 k-points, spin-polarised): 4 s (7 steps) and 6 s (14 steps) on one H100 GPU.", "r²SCAN relaxation (7 atoms, 675 k-points, 7 steps): 15 s on 4 vCPUs (Intel Xeon).", "r²SCAN single point, 4 runs (spin-polarised, light settings): from 18 s to 99 s (both of those: 7 atoms, 576 k-points) on 4 vCPUs, summing to 3.9 min.", "r²SCAN single point, 2 runs (14 atoms, 288 k-points, spin-polarised, light settings): 10 to 54 s each on 16 vCPUs.", "r²SCAN relaxation (7 atoms, 576 k-points, spin-polarised, 11 steps): 7.1 min on 4 vCPUs (Intel Xeon 6975P-C).", "r²SCAN single point with band energies (14 atoms, 756 k-points, bands at 477 k-points, spin-polarised): 68 s on 4 vCPUs (Intel Xeon Platinum 8488C).", "Together these used 1.7 vCPU-hours and 14 s of an H100."]}}